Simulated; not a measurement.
{"formula": "Ti6MnSb2", "space_group": "P-62m", "property": "altermagnetism and spin splitting", "method": {"name": "r²SCAN", "program": "dft", "known_error": "Its classing of a given order agreed with a second analysis for all 137 antiferromagnets in our tests, so it is as sure as the calculated order and structure."}, "notes": ["The values leave out spin–orbit coupling.", "The remaining notes are on the crystal's structure and ground state.", "r²SCAN can give a metal moments that are too large, or that the real one lacks, and can choose the wrong order."], "caution": "The crystal's structure or ground state is in some doubt; see the notes after the results.", "values": {"is_altermagnet": false, "largest_spin_moment_within_a_sphere_μB": 2.28}, "structure": {"cell": {"a": 7.27, "c": 3.48}, "sites": [["Ti", "3f", 0.3899, 0, 0], ["Ti", "3g", 0.7606, 0, 0.5], ["Mn", "1a", 0, 0, 0], ["Sb", "2d", "1/3", "2/3", 0.5]], "relaxed_in": "r²SCAN", "starting_structure": "a calculated one from the Open Quantum Materials Database"}, "ground_state": {"method": "r²SCAN", "program": "dft", "energy_above_hull_meV_per_atom": 34, "magnetic_order": "antiferromagnetic"}, "notes_on_the_results": {"notes": ["In the calculated order, spins are parallel out to 6.96 Å, and opposed in 2/3 of the Mn–Mn pairs at 7.27 Å and in 2/3 at 8.06 Å. The real crystal's pattern can be another.", "It isn't an altermagnet, since a translation takes one spin's atoms to the other's, which makes the two spins' bands the same at every k-point. None of the orders that were searched is one.", "The remaining notes are on the crystal's structure and ground state.", "In its magnetic order, a distortion shifts atoms by up to 0.01 Å, which is averaged out in the structure that is given."]}}